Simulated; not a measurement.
{"formula": "Pb8Zr5Ti3O24", "space_group": "Pm", "property": "orbital make-up of the electronic states", "method": {"name": "r²SCAN, with Löwdin's projections of the states", "program": "our DFT code", "known_error": "In our tests on 61 crystals, our DFT code and VASP agreed within 0.05 eV on a centre and 1 point on a share nine times in ten, but another choice of orbitals often changes a share by 10 to 60% of itself, and typically moves a centre by 0.1 eV, or by 0.3 for an early metal's d and 0.7 for a metal's p."}, "notes": ["Our DFT code projects the states on free atoms' orbitals, made orthogonal by Löwdin's method, and our own script averages over energy, so counts and shares are approximate.", "A shell's centre is the mean energy of the middle 80% of its filled states, over all its element's atoms, and its marks are the means around their 10% and 90% points. Its count includes its share of the bonds, so a formally empty shell has one too.", "What a shell has below the lowest energy that is counted, as in the 2s bands of N, O and F, is left out, so its count can be short.", "Energies are from the valence-band top, and states are counted down to −12 eV, or −17 for Pb 6s. A shell may have gaps between its marks, so its centre is a mean and needn't be a level. Weight in a distant band can pull a mark far out, and the centre too.", "The shares of the highest filled and the lowest empty state are means over any states that are degenerate with them. Those within 0.3 eV can differ, since a flatter band nearby can outweigh that state.", "The rest of the states lies in shells that aren't named, such as most elements' outer s, or in no orbital, as between the atoms. Most metals' empty p shells aren't projected on, so their neighbours' counts and shares take in part of that weight.", "These states are calculated without spin–orbit coupling, which would split Pb 6p.", "The remaining notes are on the crystal's structure and ground state.", "The gap in r²SCAN is typically 20 to 30% too narrow, by our tests.", "With spin–orbit coupling a gap in r²SCAN is usually too narrow, so it needn't be nearer the real one than the gap without."], "caution": "The crystal's structure or ground state is in some doubt; see the notes after the results.", "structure": {"cell": {"a": 8.186, "b": 8.097, "c": 8.428, "beta": 91}, "sites": [["Pb", "2c", 0, 0.2483, 0], ["Pb", "2c", 0.035, 0.2499, 0.53], ["Pb", "2c", 0.487, 0.251, 0.5117], ["Pb", "2c", 0.5142, 0.2606, 0.0222], ["Zr", "1a", 0.2794, 0, 0.2342], ["Zr", "1a", 0.7714, 0, 0.7322], ["Zr", "1a", 0.7816, 0, 0.2421], ["Zr", "1b", 0.7731, 0.5, 0.7322], ["Zr", "1b", 0.7842, 0.5, 0.2432], ["Ti", "1a", 0.2805, 0, 0.7485], ["Ti", "1b", 0.2737, 0.5, 0.2426], ["Ti", "1b", 0.2797, 0.5, 0.7532], ["O", "1a", 0.0356, 0, 0.2171], ["O", "1a", 0.0538, 0, 0.6993], ["O", "1a", 0.2778, 0, 0.9596], ["O", "1a", 0.3065, 0, 0.4713], ["O", "1a", 0.5244, 0, 0.7214], ["O", "1a", 0.5343, 0, 0.1887], ["O", "1a", 0.7831, 0, 0.4779], ["O", "1a", 0.8152, 0, 0.9694], ["O", "1b", 0.0485, 0.5, 0.2211], ["O", "1b", 0.0538, 0.5, 0.7019], ["O", "1b", 0.2849, 0.5, 0.9615], ["O", "1b", 0.3024, 0.5, 0.4564], ["O", "1b", 0.5241, 0.5, 0.7171], ["O", "1b", 0.533, 0.5, 0.1964], ["O", "1b", 0.7887, 0.5, 0.4784], ["O", "1b", 0.8102, 0.5, 0.9712], ["O", "2c", 0.2869, 0.2515, 0.7074], ["O", "2c", 0.302, 0.2596, 0.2118], ["O", "2c", 0.7871, 0.2508, 0.196], ["O", "2c", 0.8184, 0.2501, 0.7211]], "relaxed_in": "r²SCAN", "starting_structure": "a calculated one from the Open Quantum Materials Database"}, "values": {"filled_shells": {"Pb 6s": {"electrons_per_atom": 1.8, "centre_eV": -5.6, "lower_mark_eV": -7.3, "upper_mark_eV": -0.8}, "Pb 6p": {"electrons_per_atom": 0.9, "centre_eV": -3.1, "lower_mark_eV": -4.5, "upper_mark_eV": -1.1}, "Zr 4d": {"electrons_per_atom": 1.8, "centre_eV": -3.44, "lower_mark_eV": -5.5, "upper_mark_eV": -1.7}, "Ti 3d": {"electrons_per_atom": 2.0, "centre_eV": -3.27, "lower_mark_eV": -4.9, "upper_mark_eV": -1.6}, "O 2p": {"electrons_per_atom": 4.9, "centre_eV": -2.41, "lower_mark_eV": -4.4, "upper_mark_eV": -0.9}}, "shares_within_0.3_eV_of_the_valence_band_top_percent": {"O 2p": 70, "Pb 6s": 22, "Pb 6p": 5, "Ti 3d": 1, "Zr 4d": 1, "the rest": 1}, "shares_within_0.3_eV_of_the_conduction_band_bottom_percent": {"Ti 3d": 76, "O 2p": 9, "Pb 6p": 7, "Zr 4d": 6, "the rest": 2}, "shares_of_the_highest_filled_state_percent": {"O 2p": 71, "Pb 6s": 23, "Pb 6p": 5, "the rest": 1}, "shares_of_the_lowest_empty_state_percent": {"Ti 3d": 81, "O 2p": 9, "Zr 4d": 8, "Pb 6p": 2, "the rest": 1}}, "ground_state": {"method": "r²SCAN", "program": "our DFT code", "energy_above_hull_meV_per_atom": 35, "magnetic_order": "none"}, "notes_on_the_results": {"notes": ["The remaining notes are on the crystal's structure and ground state.", "The ground state's band edges weren't searched for again with spin–orbit coupling, so its gap with that may be too wide."]}, "run_times": {"this_property": ["Our DFT code, r²SCAN single point with density of states (40 atoms, 3×3×3 k-mesh, 7×7×7 k-mesh for the density of states): 3.1 min on 16 vCPUs (AMD EPYC)."]}}